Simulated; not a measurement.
{"formula": "MnHfSb2O8", "space_group": "Cmmm", "property": "refractive index and optical absorption", "method": {"name": "r²SCAN+U by independent particles, moved to HSE06's gap, without excitons, local fields, phonons or spin–orbit coupling", "program": "dft", "known_error": "We have no test on magnets, and in our tests on 54 other crystals with direct gaps over 1.2 eV, it missed the refractive index measured below the gap by 3% on average."}, "notes": ["In a magnet one shift for all transitions is crude, and those within an ion's own shell, which colour many such crystals, are missing. If p, d or f levels of Sb form a band edge, spin–orbit coupling mixes them, which can brighten a weak or forbidden transition, though not one that parity forbids, and can shrink the spread between polarisations.", "The onsets share the error of HSE06's gap. In our tests on eight chalcogenides of divalent manganese, HSE06 missed the measured gap by 0.3 eV on average, and was about 1 eV too narrow in the one oxide.", "The remaining notes are on the crystal's structure and ground state.", "In our tests on oxides of divalent Mn or Ni, the gap in r²SCAN with a U was mostly too narrow, by up to 1.8 eV.", "r²SCAN+U can choose the wrong magnetic order, or give one to a crystal that really has none."], "caution": "Some of these results are doubtful; see the notes after them.", "structure": {"cell": {"a": 6.668, "b": 6.902, "c": 6.286}, "sites": [["Mn", "2a", 0, 0, 0], ["Hf", "2d", 0, 0, 0.5], ["Sb", "4l", 0, 0.5, 0.2463], ["O", "4i", 0, 0.3145, 0], ["O", "4j", 0, 0.3108, 0.5], ["O", "8o", 0.2084, 0, 0.261]], "relaxed_in": "r²SCAN+U (U = 1.7 eV on Mn)", "starting_structure": "a calculated one from the Alexandria database"}, "values": {"refractive_index_at_long_wavelengths": 2.01, "electronic_permittivity": 4.05, "refractive_index_at_589_nm": 2.09, "refractive_index_at_589_nm_by_polarisation": {"along a": 2.11, "along b": 2.05, "along c": 2.11}, "birefringence_at_long_wavelengths": 0.098, "birefringence_at_589_nm": 0.056, "abbe_number": null, "onset_of_direct_absorption_at_1_per_μm_eV": 2.62, "onset_above_band_gap_eV": 0.87, "onset_of_direct_absorption_at_10_per_μm_eV": 4.25, "direct_absorption_at_589_nm_per_μm": 0.15, "efficiency_of_an_ideal_solar_cell_0.5_μm_thick_by_direct_absorption_percent": 9.6}, "ground_state": {"method": "r²SCAN+U", "program": "dft", "energy_above_hull_meV_per_atom": 29, "magnetic_order": "antiferromagnetic"}, "notes_on_the_results": {"notes": ["Every transition is moved up by 0.87 eV, which makes the least direct gap 1.88 eV, as in HSE06. The band gap in HSE06 is 1.75 eV, and without phonons nothing is absorbed between the two.", "The transition across r²SCAN+U's least direct gap is forbidden or nearly so: its Kane energy 2|p|²/m is under 0.01 eV. The first transition at that point whose mean Kane energy is 1 eV or more lies 2.10 eV higher.", "Direct absorption that is under 1 per μm, but can still matter in a thick piece, begins at the least direct gap of 1.88 eV.", "Some polarisation reaches 1 per μm at 2.31 eV, and at 2.98 eV all of them do, a spread of 0.67 eV. By axis, it is first reached at 2.85 eV along a, 2.31 eV along b and 2.98 eV along c.", "Up to 9 eV, the mean ε₂, smoothed, has peaks of 0.65 at 3.5 eV, 3.1 at 6.9 eV, 4.2 at 8.0 eV and 4.5 at 8.8 eV.", "Light of 589 nm lies above the direct gap, so the index there is the real part of a complex one, which we haven't tested and which can change fast with the wavelength. The mean index rises by 0.0539 from 656 to 486 nm, for an Abbe number of 20.2, which doesn't count, since the crystal absorbs at or near those wavelengths.", "Sunlight (AM1.5G) offers 21.1 mA/cm² above the band gap of 1.75 eV, of which a film 500 nm thick on a mirror, with no reflection at its front, absorbs 7.3 by direct transitions. With only the radiative loss of a perfect absorber with that gap, a film's efficiency would be 9.6%.", "The order of its spins splits polarisations that the given structure makes alike, so the spread of the onsets is unsure, and the birefringence may owe something to that order."]}, "run_times": {"this_property": ["HSE06 single point with band energies (24 atoms, 30 k-points, bands at 6 k-points, spin-polarised): 77 s on 16 vCPUs (AMD EPYC).", "r²SCAN+U single point with independent-particle optics, 2 runs (24 atoms, 128 k-points, spin-polarised): 37 s (1 k-point for the optics, 51 empty bands) and 25 min (86 empty bands) on 16 vCPUs (AMD EPYC).", "Together these used 7.1 vCPU-hours."]}}